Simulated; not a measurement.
{"material": "amorphous Si₂₈Ge₁₉Se₄₀S₁₃", "family": "infrared chalcogenide glasses", "design": {"base": "Se", "second": "Ge", "second_percent": 19, "third": "Si", "third_percent": 28, "fourth": "S", "fourth_percent": 13}, "nominal_atomic_percent": {"Ge": 19.0, "S": 13.0, "Se": 40.0, "Si": 28.0}, "method": "One cell of this glass, which learned potentials quenched from the melt and DFT then relaxed. One cell's values scatter about the glass's. The melts were cooled under a load, which was chosen to bring six trial glasses near their measured densities. So fast a quench leaves more disorder than a real glass has, and the composition may really crystallise or unmix. VASP then calculated the cells in r²SCAN+rVV10 at one k-point, without spin. A learned potential proposes how the ions follow a strain or a field, and directions in which it slides are pinned. That can leave one cell's modulus a fifth too high. The moduli are Voigt's averages, an upper bound. Neighbours are counted within 0.4 Å of the sum of their covalent radii but not across four-membered rings, and their means are over the atoms. The mean bond length averages each kind of bond's median. The formation energy is from the elements' crystals and molecules, with no correction. The electrons' responses are plain r²SCAN's. The spectrum is of independent electrons on a finer mesh, with the empty bands raised by HSE06's shift. Tauc's line is fitted where α is 100,000 to 400,000 per cm. The index is at 1550 nm, from that spectrum alone. The index leaves out the defects' absorption, below the Tauc gap or under 0.25 eV in r²SCAN. A nearly gapless cell's index can be a fifth from the others'.", "check_against_measurements": {"summary": "Against measurements on chalcogenide films and glasses, this method's mean error, and its root-mean-square error in a change, were: density 3% low and 4% (32 cases, and 1 with no value); Young's modulus 14% low and 20% (32 cases); index 7% high and 11% (18 cases); dielectric constant κ 4% high and 24% (8 cases, and 2 with no value); Tauc gap 22% low and 29% (27 cases). Over amorphous materials of all sorts, they were 1% high and 2% for 50 bond lengths, and 1% high and 13% for 53 coordination numbers. Between like materials the Tauc gap did no better than predicting no change. There were too few cases to judge dielectric constant κ. No formation energy or thermal conductivity was compared.", "properties": {"density": {"bar": "met", "least_change_taken_as_resolved": "10%"}, "Young's modulus": {"bar": "missed, with an error in a change of 20%, against a bar of 13% and 44% for predicting no change", "least_change_taken_as_resolved": "22%"}, "refractive index": {"bar": "missed, with an error in a change of 11%, against a bar of 3.5% and 22% for predicting no change", "least_change_taken_as_resolved": "13%"}, "mean bond length": {"bar": "missed, with an error in a change of 2.7% among films, against a bar of 2% and 22% for predicting no change", "least_change_taken_as_resolved": "4%"}, "mean coordination number": {"bar": "missed, with an error in a change of 13% (15% among films), against a bar of 10% and 69% for predicting no change", "least_change_taken_as_resolved": "17%"}}, "failed": {"Tauc gap, between like materials": "an error in a change of 29%, against a bar of 9% and 24% for predicting no change"}}, "atoms_in_the_cell": {"Ge": 19, "S": 13, "Se": 40, "Si": 28}, "density_g_per_cm3": 3.451, "youngs_modulus_gpa": 26.596, "mean_coordination": 2.94, "mean_bond_length_angstrom": 2.343, "formation_energy_ev_per_atom": -0.271, "bulk_modulus_gpa": 19.266, "shear_modulus_gpa": 10.471, "failures": [], "structure_from_the_learned_potential": {"cubic_cell_side_angstrom": 13.925, "positions_angstrom": {"Ge": [[12.245, 8.311, 3.425], [10.655, 5.692, 6.777], [2.046, 12.531, 8.671], [3.445, 5.886, 6.917], [8.833, 10.213, 4.974], [13.227, 12.555, 4.066], [3.502, 9.598, 8.284], [10.154, 10.434, 10.538], [1.609, 8.942, 6.737], [0.37, 10.969, 7.473], [11.175, 9.541, 5.346], [11.402, 2.846, 9.342], [1.573, 0.816, 9.662], [4.0, 12.929, 7.194], [13.194, 1.142, 9.044], [7.258, 10.556, 7.006], [3.181, 11.083, 10.321], [10.024, 8.801, 2.258], [5.48, 6.278, 8.466]], "S": [[8.888, 8.004, 8.045], [5.196, 12.868, 2.978], [6.9, 0.511, 0.702], [9.225, 4.075, 13.805], [10.173, 5.139, 3.134], [4.239, 2.326, 2.517], [4.442, 2.324, 10.645], [2.631, 7.892, 12.057], [5.833, 7.442, 13.532], [5.238, 5.583, 10.75], [11.904, 13.206, 9.484], [12.308, 4.321, 5.725], [3.02, 10.158, 1.852]], "Se": [[9.901, 1.922, 11.107], [6.308, 5.522, 2.699], [13.751, 7.002, 13.84], [0.246, 7.037, 7.175], [13.606, 1.128, 6.671], [2.065, 4.545, 8.508], [12.194, 6.559, 10.379], [5.057, 4.096, 5.856], [9.138, 12.193, 3.501], [5.823, 12.103, 10.102], [8.455, 5.008, 6.182], [0.962, 11.132, 12.893], [10.028, 1.989, 7.563], [11.086, 1.678, 3.994], [1.48, 13.603, 1.414], [12.732, 3.635, 12.633], [10.865, 1.074, 0.731], [3.764, 0.719, 5.565], [1.678, 12.091, 4.721], [4.388, 12.25, 13.301], [8.174, 8.331, 3.744], [11.476, 9.839, 12.567], [9.179, 12.557, 11.898], [13.511, 9.869, 9.536], [13.657, 4.023, 2.373], [12.216, 11.564, 6.241], [2.983, 6.109, 1.47], [8.077, 9.28, 11.184], [13.33, 10.435, 2.538], [4.786, 10.712, 6.377], [5.52, 3.757, 13.588], [7.977, 12.815, 7.099], [7.29, 2.02, 3.957], [1.957, 4.354, 12.248], [6.57, 1.747, 8.158], [8.695, 5.027, 10.032], [9.496, 7.371, 0.382], [7.18, 10.654, 0.621], [2.133, 8.362, 4.474], [1.754, 0.869, 12.051]], "Si": [[12.073, 13.488, 13.389], [4.585, 2.167, 7.106], [9.265, 10.994, 1.554], [11.046, 13.77, 11.321], [5.103, 5.737, 0.725], [11.761, 3.833, 3.611], [2.515, 11.747, 0.536], [10.726, 2.754, 13.161], [5.205, 8.423, 9.479], [3.106, 2.592, 8.916], [12.716, 5.062, 0.531], [7.889, 6.047, 8.125], [5.975, 12.516, 1.001], [10.823, 5.165, 9.199], [5.615, 3.516, 3.609], [4.157, 4.017, 11.819], [10.87, 8.025, 7.147], [5.886, 0.909, 2.543], [6.119, 13.437, 8.194], [12.672, 7.969, 8.633], [4.714, 7.536, 11.656], [10.618, 11.638, 13.602], [1.559, 10.271, 3.411], [0.493, 13.339, 13.271], [6.856, 10.039, 9.451], [1.97, 6.34, 13.375], [11.704, 2.176, 6.104], [10.442, 5.466, 1.013]]}}, "structure_relaxed_by_dft": {"cubic_cell_side_angstrom": 14.032, "positions_angstrom": {"Ge": [[12.351, 8.493, 3.236], [10.631, 5.915, 6.69], [2.056, 12.266, 9.042], [3.516, 5.671, 7.053], [8.709, 10.715, 4.688], [13.266, 12.689, 3.992], [3.978, 9.249, 7.753], [10.326, 10.358, 10.386], [1.729, 8.979, 6.636], [0.523, 11.046, 7.344], [11.06, 9.764, 5.028], [11.334, 3.039, 9.228], [1.579, 0.714, 9.654], [4.097, 12.716, 7.529], [13.318, 1.403, 9.01], [7.283, 10.047, 7.239], [3.602, 10.313, 10.069], [10.216, 8.979, 1.91], [5.294, 7.112, 8.332]], "S": [[9.259, 8.377, 8.15], [5.479, 12.896, 3.181], [7.033, 0.672, 0.995], [9.212, 4.08, 13.801], [10.126, 5.319, 2.952], [4.348, 2.179, 3.099], [4.508, 2.218, 11.126], [2.757, 7.835, 12.615], [5.885, 7.159, 0.155], [5.02, 5.426, 11.182], [12.008, 13.518, 9.301], [12.223, 4.532, 5.571], [3.103, 10.478, 1.824]], "Se": [[9.902, 2.0, 11.01], [6.073, 5.482, 3.26], [13.804, 7.037, 13.945], [0.44, 7.017, 7.208], [13.638, 1.389, 6.604], [2.271, 4.471, 8.868], [12.122, 6.742, 10.17], [5.348, 3.916, 6.473], [9.725, 12.45, 2.97], [5.789, 11.928, 10.516], [8.381, 5.611, 6.026], [1.146, 11.333, 12.871], [9.957, 2.198, 7.393], [11.171, 1.804, 3.888], [1.236, 13.79, 1.344], [12.67, 3.818, 12.507], [10.9, 1.063, 0.473], [3.87, 0.568, 6.049], [1.686, 12.324, 4.644], [4.409, 12.855, 13.585], [8.434, 8.604, 3.467], [11.811, 10.004, 12.393], [9.279, 12.588, 11.59], [13.642, 9.928, 9.371], [13.557, 3.989, 2.189], [12.437, 11.566, 6.154], [2.803, 6.01, 1.822], [8.354, 9.204, 11.34], [13.485, 10.623, 2.425], [4.825, 10.86, 6.134], [5.284, 3.521, 0.197], [8.198, 12.325, 7.673], [7.481, 1.994, 4.316], [1.896, 4.25, 12.686], [6.699, 1.291, 8.664], [8.503, 5.312, 9.758], [9.644, 7.489, 0.059], [7.241, 10.984, 0.383], [2.08, 8.5, 4.32], [1.522, 0.984, 12.051]], "Si": [[12.096, 13.625, 13.199], [4.758, 1.931, 7.612], [9.435, 11.15, 1.174], [11.075, 13.947, 11.125], [4.951, 5.534, 1.213], [11.68, 3.989, 3.471], [2.527, 12.051, 0.528], [10.734, 2.81, 13.073], [5.171, 8.433, 10.35], [3.258, 2.508, 9.344], [12.681, 5.121, 0.389], [7.808, 6.667, 7.984], [6.093, 12.782, 1.118], [10.675, 5.361, 9.07], [5.694, 3.401, 4.169], [4.13, 3.909, 12.325], [11.025, 8.25, 6.87], [6.082, 0.882, 2.897], [6.266, 13.081, 8.538], [12.821, 8.066, 8.392], [4.8, 7.218, 12.317], [10.717, 11.727, 13.314], [1.591, 10.49, 3.352], [0.402, 13.459, 13.251], [6.85, 9.915, 9.796], [1.925, 6.256, 13.759], [11.707, 2.364, 6.01], [10.406, 5.549, 0.818]]}}, "run_times": ["melt and quench on a learned NEP in LAMMPS, and an anneal on PET-MAD-S 1.6, 6 runs (100 atoms): 851 to 1,041 s each on 4 vCPUs (AMD EPYC).", "r²SCAN+rVV10 relaxation in VASP, 6 runs (100 atoms): 464 to 1,828 s each on 16 vCPUs (AMD EPYC, Intel Xeon).", "r²SCAN response to a field in VASP, 4 runs (100 atoms): 986 to 1,405 s each on 16 vCPUs (Intel Xeon).", "r²SCAN+rVV10 force constants in VASP, 4 runs (100 atoms): 394 to 1,050 s each on 16 vCPUs (AMD EPYC, Intel Xeon).", "r²SCAN+rVV10 elastic constants in VASP, 6 runs (100 atoms): 596 to 1,235 s each on 16 vCPUs (AMD EPYC, Intel Xeon).", "HSE06 levels in VASP, 4 runs (100 atoms): 126 to 369 s each on 16 vCPUs (AMD EPYC, Intel Xeon).", "r²SCAN optical spectrum in VASP, 4 runs (100 atoms): 338 to 401 s each on 16 vCPUs (Intel Xeon)."]}